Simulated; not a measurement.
{"formula": "SeS", "space_group": "C2", "property": "Pockels effect", "method": {"name": "r²SCAN perturbation theory for χ⁽²⁾, the Raman tensors and the Born charges, and r²SCAN+rVV10 finite displacements for the vibrations at Γ, in a clamped cell at 0 K and at low optical frequency", "program": "The DFT code, with our own scripts for combining those by Veithen, Gonze and Ghosez's formula", "known_error": "In our tests on ten bulk crystals with gaps over 1.5 eV in r²SCAN, a main entry was typically 16% from the measured one and 0.6 to 1.3 times it, but three or four times off against films of AlN and GaN, and other entries were rougher."}, "notes": ["r is in Voigt's notation, with x, y and z along a, b and c. Symmetry gives the entries that aren't listed, and all change sign in the inverted crystal.", "Each largest value is over all polarisations of the light and directions of the field. The field's sense, which isn't given, is the one that makes r positive, and its parts' signs follow that.", "A field E changes the refractive index n by −n³rE/2.", "The electrons' and the ions' parts are given for the six largest entries only.", "The remaining notes are on the crystal's structure and ground state.", "The gap in r²SCAN+rVV10 is typically 20 to 30% too narrow, by our tests."], "caution": "The crystal's structure or ground state is in some doubt; see the notes after the results.", "structure": {"cell": {"a": 8.059, "b": 5.379, "c": 5.013, "beta": 89.93}, "sites": [["Se", "4c", 0.1086, 0, 0.1683], ["S", "4c", 0.0966, 0.3586, 0.3541]], "relaxed_in": "r²SCAN+rVV10", "starting_structure": "a calculated one from the Alexandria database"}, "values": {"largest_r_pm_per_V": 6.79, "largest_n3r_pm_per_V": 96.7, "largest_n3r_over_the_permittivity_along_the_field_pm_per_V": 16.6, "of_the_largest_r": {"light_polarised": "at θ = 73° from z and φ = 43° from x", "field": "at θ = 61° from z and φ = 36° from x", "electrons_part_pm_per_V": 5.74, "ions_part_pm_per_V": 1.06, "clamped_permittivity_along_the_field": 6.58, "vibrations_that_give_most": [{"frequency_cm-1": 165, "part_pm_per_V": 0.89, "kinetic_energy": "53% on S and 47% on Se"}, {"frequency_cm-1": 216, "part_pm_per_V": -0.19, "kinetic_energy": "69% on S and 31% on Se"}, {"frequency_cm-1": 381, "part_pm_per_V": 0.19, "kinetic_energy": "71% on S and 29% on Se"}]}, "of_the_largest_n3r": {"light_polarised": "at θ = 53° from z and φ = 46° from x", "field": "at θ = 65° from z and φ = 36° from x", "refractive_index": 2.525, "r_pm_per_V": 6.01, "electrons_part_pm_per_V": 4.98, "ions_part_pm_per_V": 1.03, "vibrations_that_give_most": [{"frequency_cm-1": 165, "part_pm_per_V": 0.9, "kinetic_energy": "53% on S and 47% on Se"}, {"frequency_cm-1": 207, "part_pm_per_V": 0.17, "kinetic_energy": "93% on Se"}]}, "of_the_largest_n3r_over_the_permittivity": {"light_polarised": "at θ = 51° from z and φ = 44° from x", "field": "at θ = 83° from z and φ = 36° from x", "refractive_index": 2.547, "r_pm_per_V": 5.57, "electrons_part_pm_per_V": 4.53, "ions_part_pm_per_V": 1.04, "clamped_permittivity_along_the_field": 5.52, "vibrations_that_give_most": [{"frequency_cm-1": 165, "part_pm_per_V": 0.88, "kinetic_energy": "53% on S and 47% on Se"}, {"frequency_cm-1": 207, "part_pm_per_V": 0.19, "kinetic_energy": "93% on Se"}]}, "r_pm_per_V": {"r61": 4.22, "r12": 4.01, "r63": 3.36, "r41": 2.49, "r22": 1.94, "r52": 1.65, "r43": 0.59, "r32": 0.51}, "electrons_parts_pm_per_V": {"r61": 3.43, "r12": 3.46, "r63": 3.33, "r41": 1.78, "r22": 1.05, "r52": 1.88}, "ions_parts_pm_per_V": {"r61": 0.79, "r12": 0.55, "r63": 0.03, "r41": 0.71, "r22": 0.9, "r52": -0.23}, "refractive_indices_for_light_polarised": {"at θ = 82° from z and φ = 180° from x": 2.241, "along b": 2.322, "at θ = 8° from z and φ = 0° from x": 2.956}}, "ground_state": {"method": "r²SCAN+rVV10", "program": "dft", "energy_above_hull_meV_per_atom": 56, "magnetic_order": "none"}, "notes_on_the_results": {"notes": ["The electrons' response keeps r²SCAN's own gap, which is about 1.5 eV on its k-mesh, though a mesh can miss the band edges. The cell is clamped, as above its acoustic resonances, so the part that a piezoelectric strain adds is left out.", "The remaining notes are on the crystal's structure and ground state.", "The crystal's relaxation moved far from the starting structure.", "Another structure of this formula, one built by analogy with a form of TeSe, in space group P1, lies 13 meV per atom below the crystal."]}, "run_times": {"this_property": ["r²SCAN DFPT Raman tensors and χ⁽²⁾ with their ground state (4 atoms, 5×5×5 k-mesh, 8×8×8 k-mesh for the density and further k-points of its own for the field's response): 51 s on 16 vCPUs (AMD EPYC).", "r²SCAN+rVV10 finite-difference Γ-point phonons with their ground state (4 atoms, 144 k-points): 23 s on 16 vCPUs (AMD EPYC).", "r²SCAN DFPT permittivity and Born charges with their ground state (4 atoms, 144 k-points, further k-points of its own for the field's response): 14 s on 16 vCPUs (AMD EPYC).", "Together these used 23 vCPU-minutes."]}}